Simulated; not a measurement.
{"formula": "SrRu4Ge6", "space_group": "I-42m", "property": "electric field gradients and quadrupole couplings", "method": {"name": "r²SCAN", "program": "dft", "known_error": "In our tests on 74 crystals, 83 quadrupole couplings of various elements lay typically 10% from the measured ones, and within 25% four times in five, though small ones can be far off."}, "notes": ["The gradients are for atoms at rest. Vzz is the tensor's principal value of largest size. A coupling is the size of eQVzz/h, for the isotope's tabulated quadrupole moment Q (Stone, IAEA, INDC(NDS)-0833, 2021). A site's number counts its element's sites in the structure's order."], "caution": "Some of these results are doubtful; see the notes after them.", "structure": {"cell": {"a": 6.565, "c": 9.111}, "sites": [["Sr", "2a", 0, 0, 0], ["Ru", "8i", 0.1656, 0.1656, 0.4101], ["Ge", "4c", 0, 0.5, 0], ["Ge", "8i", 0.1834, 0.1834, 0.6992]], "relaxed_in": "r²SCAN", "starting_structure": "a calculated one from the Open Quantum Materials Database"}, "values": {"sites": {"Sr": {"Vzz_1e21_V_per_m2": 7.05, "asymmetry": 0.0, "isotope": "87Sr", "quadrupole_coupling_size_MHz": 52.0, "highest_NQR_line_MHz": 8.67}, "Ru": {"Vzz_1e21_V_per_m2": 5.84, "asymmetry": 0.5, "isotope": "101Ru", "quadrupole_coupling_size_MHz": 65.0, "highest_NQR_line_MHz": 18.6}, "Ge1": {"Vzz_1e21_V_per_m2": 11.5, "asymmetry": 0.51, "Vzz_axis": "along c", "isotope": "73Ge", "quadrupole_coupling_size_MHz": 54.5, "highest_NQR_line_MHz": 8.89}, "Ge2": {"Vzz_1e21_V_per_m2": -18.2, "asymmetry": 0.07, "Vzz_axis": "towards a neighbouring Ru", "isotope": "73Ge", "quadrupole_coupling_size_MHz": 86.4, "highest_NQR_line_MHz": 14.4}}}, "ground_state": {"method": "r²SCAN", "program": "dft", "energy_above_hull_meV_per_atom": 106, "magnetic_order": "none"}, "notes_on_the_results": {"notes": ["By Löwdin's projections, Ge1's p orbital along the axis of Vzz holds 0.73 electrons, and the two across it 0.93 each on average; Ge2's p orbital along the axis of Vzz holds 1.01 electrons, and the two across it 0.78 each on average. These counts move charge from anions to cations, so they compare only between sites with like neighbours, and to about 0.03 electron. In our tests such counts followed large changes of a gradient, but not always those of about 10%.", "At Sr and Ru, a coarser mesh of k-points may change the gradient by up to a quarter, or by 0.04 × 10²¹ V/m² where it is small."]}, "run_times": {"this_property": ["r²SCAN single point with electric field gradients (11 atoms, 10×10×10 k-mesh): 24 s on 16 vCPUs (Intel Xeon).", "r²SCAN single point with electric field gradients (11 atoms, 8×8×8 k-mesh): 69 s on 4 vCPUs (Intel Xeon).", "r²SCAN single point (11 atoms, 8×8×8 k-mesh): 1.7 min on 4 vCPUs (Intel Xeon).", "Together these used 18 vCPU-minutes."]}}